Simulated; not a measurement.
{"formula": "Cs2Nd2PaSe6", "space_group": "C2/m", "property": "band gap", "method": {"name": "HSE06, without phonons or spin–orbit coupling", "program": "our DFT code", "known_error": "We have no test on such magnets, and in our tests on four magnetic dioxides of actinides HSE06 missed the measured gap by 0.3 eV on average."}, "notes": ["Real 4f levels can lie within the gap, and absorb light below it.", "HSE06 with spin–orbit coupling isn't set up here for magnets.", "Spin–orbit coupling, which is left out, splits a partly filled f shell, and may change this gap markedly.", "Coordinates of k are in the reciprocal axes of the conventional cell.", "The remaining notes are on the crystal's structure and ground state.", "Few compounds of Pa have been made, so a missing competing phase is likelier than usual.", "Nd is calculated as trivalent, with its 4f electrons held in the core, so their moment and levels are left out. Its PAW file is pslibrary's, regenerated with an added f projector that was set by agreement with VASP.", "A partly filled 5f shell has several states in r²SCAN, and a calculation can end in one that is up to 0.1 eV per atom above the lowest, with another gap and another ranking of the magnetic orders.", "r²SCAN puts the filled 5f levels of protactinium too high and the empty ones too low, so the real gap may be much wider than r²SCAN's.", "The ground state's values with spin–orbit coupling are our DFT code's without it, plus the changes that VASP finds in r²SCAN, since our DFT code can't add it with our PAW files that hold 4f electrons in the core.", "r²SCAN+rVV10 can choose the wrong magnetic order, or give one to a crystal that really has none."], "caution": "The crystal's structure or ground state is in some doubt; see the notes after the results.", "values": {"band_gap_eV": 2.02, "gap_type": "direct", "valence_top_at": "zone-boundary point k = (0, 1, 0)", "conduction_bottom_at": "zone-boundary point k = (0, 1, 0)", "least_direct_gap_eV": 2.02, "band_gap_with_spin_orbit_eV": null}, "structure": {"cell": {"a": 7.411, "b": 12.801, "c": 8.839, "beta": 106.58}, "sites": [["Cs", "4g", 0, 0.1697, 0], ["Nd", "4h", 0, 0.3336, 0.5], ["Pa", "2c", 0, 0, 0.5], ["Se", "4i", 0.2592, 0, 0.3126], ["Se", "8j", 0.2258, 0.1619, 0.6877]], "relaxed_in": "r²SCAN+rVV10", "starting_structure": "a calculated one from the Alexandria database"}, "ground_state": {"method": "r²SCAN+rVV10", "program": "our DFT code", "energy_above_hull_meV_per_atom": 7, "band_gap_eV": 0.68, "band_gap_with_spin_orbit_eV": 0.59, "magnetic_order_without_4f_moments": "ferromagnetic", "kind_of_order_is_decided_in_this_method": false}, "notes_on_the_results": {"notes": ["Both edges belong to the majority spin.", "The remaining notes are on the crystal's structure and ground state.", "The ground state's moments on protactinium are the spins alone, without the orbital moments that spin–orbit coupling brings. The real moments on protactinium, and their order, may be quite different, or they may vanish.", "The magnetic order is undecided, since the lowest states are too close to rank with confidence."]}, "run_times": {"this_property": ["Our DFT code, HSE06 single point with band energies, 2 runs (11 atoms, 3×3×3 k-mesh, bands at 6 k-points, spin-polarised): 9.2 to 9.5 min each on 16 vCPUs (Intel Xeon).", "Our DFT code, PBEsol+U single point, 2 runs (11 atoms, 8 k-points, spin-polarised): 14 s to 3.6 min each on 4 vCPUs (Intel Xeon).", "Our DFT code, PBEsol+U search for the lowest filling of the orbitals (11 atoms, 8 k-points, spin-polarised, light settings): 28 s on 4 vCPUs (Intel Xeon).", "Together these used 5.3 vCPU-hours."]}}